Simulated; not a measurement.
{"formula": "CdSe", "space_group": "P6_3mc", "property": "point defect", "of": {"defect": "Cd on Se's site"}, "method": {"name": "r²SCAN+rVV10 supercell at one k-point, searched from several starting structures in PBEsol, corrected for its size, and set against HSE06's band edges, with the energies of the states that are stable or nearly so from a larger supercell of 96 atoms", "program": "VASP 6.6.1, with our DFT code for the band edges and the permittivity, and pydefect 0.10.1 for the correction", "known_error": "This sort of defect wasn't checked systematically, but donors' levels deeper than 0.1 eV were 0.4 eV from measured ones on average, and anion vacancies' 0.6 eV; formation energies were 0.5 eV off for Schottky and Frenkel pairs, nearly all in halides, and a like calculation of neutral oxygen vacancies was 0.8 eV off; those tests had no larger supercell."}, "notes": ["Charges from +2 to −4 were calculated, in a supercell of 48 atoms whose images lie 11.1 Å apart. There, at one mean-value k-point, away from Γ, VASP relaxed 29 defect structures with PBEsol, and then, with r²SCAN+rVV10, the best at each charge that the defect held. A relaxation stops, often at its first step in the second functional, once it is predicted to gain under 4 meV more in the first or 8 meV in the second, and that gain is counted. One that runs out of steps may have up to 50 meV left. The size correction (after Kumagai and Oba) uses a static permittivity of 9.4 to 9.9 by axis.", "Only the nearest neighbours are listed, so longer bonds may be left out."], "caution": "Some of these results are doubtful; see the notes after them.", "values": {"host_band_gap_eV": 1.58, "stable_charges": null, "transition_levels": [{"charges": "+2/+1", "above_valence_band_eV": null, "below_conduction_band_eV": null}], "formation_energy_with_fermi_level_at_valence_band_top_eV": {"+2": -0.21, "+1": null}, "formation_energy_with_fermi_level_in_mid_gap_eV": 1.37, "growth_for_these_energies": {"favours_the_defect": "most", "chemical_potentials_from_elements_at_0_K_eV": {"Cd": 0.0, "Se": -1.45}, "in_equilibrium_with": ["elemental Cd"]}, "opposite_growth": {"chemical_potentials_from_elements_at_0_K_eV": {"Cd": -1.45, "Se": 0.0}, "in_equilibrium_with": ["elemental Se"], "adds_to_formation_energy_eV": 2.91}}, "structure": {"cell": {"a": 4.317, "c": 7.042}, "sites": [["Cd", "2b", "1/3", "2/3", 0], ["Se", "2b", "1/3", "2/3", 0.3757]], "relaxed_in": "r²SCAN+rVV10", "starting_structure": "a measured one from the Crystallography Open Database"}, "ground_state": {"method": "r²SCAN+rVV10", "program": "our DFT code", "energy_above_hull_meV_per_atom": 0, "magnetic_order": "none"}, "notes_on_the_results": {"notes": ["Aligned by the mean electrostatic potential, HSE06's valence-band top lies 0.27 eV below r²SCAN+rVV10's, and its conduction-band bottom 0.24 eV above r²SCAN+rVV10's, whose gap is 1.07 eV with the supercell's settings. Unless it is said below, a deep level stays put while those edges move, so its depth changes by that edge's shift.", "With r²SCAN+rVV10, VASP also relaxed the states that are stable or nearly so in a larger supercell, of 96 atoms whose images lie 14.1 Å apart, and corrected them likewise. That changed their energies by −0.01 eV at +2 and +0.08 eV at 0. The results include those changes, while the structures and any other state's energy are the first cell's. Counting from the valence-band top, the first cell alone gave (+2/0) unsettled at 1.26 eV.", "The level (+2/+1) isn't settled: at a charge of +1, the search for a trapped electron found only one that has at most a quarter of its orbital on any one atom, and whose depth this method can't give. Such a carrier can still be a small polaron that one atom shares with its neighbours. By r²SCAN or r²SCAN+rVV10, with the self-interaction taken out, most that we examined had over two thirds of their orbital on seven atoms. Whatever that state's energy, the charges +2 and 0 cross 1.30 eV above the valence-band top and 0.28 eV below the conduction-band bottom.", "At a charge of 0, it has 4 Cd at 2.80 to 2.98 Å, where Se had 4 Cd at 2.64 Å, and lies 0.7 Å off the site, and 2 Cd atoms have moved 0.7 to 0.9 Å off their sites. At a charge of +2, it has 4 Cd at 3.08 to 3.14 Å, where Se had 4 Cd at 2.64 Å.", "These further numbers aren't settled. A state at a charge of +1 isn't counted, since a carrier might trap itself more deeply. If it is counted, then by r²SCAN+rVV10's own states, at +2, +1, 0, −1, −2 and −3, (+2/+1) lies 0.31 eV below the conduction-band bottom, and (+1/0) lies 0.25 eV below the conduction-band bottom. At a charge of +1 the search for a trapped electron found one that is bound by 0.33 eV, but only 19% of it lies on its leading atom. The distortion that traps the electron costs 0.47 eV, so that its light would peak at 0.79 eV.", "Whether a charge more negative than +1 is stable isn't known, since that turns on an energy that this method can't give.", "These numbers aren't settled, and are only for information. The charges that came out stable are +2 and 0. With the Fermi level at the valence-band top, the formation energy came out at 1.30 eV or less at a charge of +1, 2.39 eV at 0, 4.40 eV at −1, 6.80 eV at −2 and 10.04 eV at −3. A bound isn't a run's energy, but that of the next charge with a weakly bound carrier added. Counted from the valence-band top, the runs put the level (+2/0) at 1.30 eV.", "With the Fermi level less than 0.11 eV above the valence-band top its energy is below zero, so it would form until it had pushed the Fermi level back.", "The remaining notes are on the crystal's structure and ground state.", "At its size, the gap in r²SCAN+rVV10 is typically 20 to 40% too narrow, by our tests, and can be under half the real one."]}, "run_times": {"this_property": ["Our DFT code, r²SCAN single point, 2 runs (4 atoms): 6 s (108 k-points) and 7 s (486 k-points) on 4 vCPUs (AMD EPYC).", "Our DFT code, r²SCAN single point with band energies, 3 runs (4 atoms): from 5 s (108 k-points, bands at 3 k-points) to 8 s (108 k-points, bands at 64 k-points) on 4 vCPUs (AMD EPYC), summing to 20 s.", "Our DFT code, HSE06 single point (4 atoms, 196 k-points): 13 s on 16 vCPUs (AMD EPYC).", "Our DFT code, r²SCAN DFPT Γ-point phonons, permittivity and Born charges with their ground state (4 atoms, 245 k-points, 700-point k-mesh for the density and further k-points of its own for the field's response): 83 s on 4 vCPUs (AMD EPYC).", "pydefect, finite-size charge corrections, 32 runs: 2 to 4 s each on 4 vCPUs (AMD EPYC), summing to 83 s.", "Its runs, timed or not, include those on the perfect crystal, and any on an element, but not those behind its hull of competing phases."]}}